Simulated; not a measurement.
{"formula": "Nb2WTe4Se2", "space_group": "R3m", "property": "electric field gradients and quadrupole couplings", "method": {"name": "r²SCAN+rVV10", "program": "dft", "known_error": "In our tests on 74 crystals, none a known magnet or with a U, 83 quadrupole couplings lay typically 10% from the measured ones, but small ones can be far off, and in four salts with nearly degenerate d orbitals Fe's Mössbauer splittings were mostly 1.6 to 3 times too large."}, "notes": ["The gradients are for atoms at rest. Vzz is the tensor's principal value of largest size. A coupling is the size of eQVzz/h, for the isotope's tabulated quadrupole moment Q (Stone, IAEA, INDC(NDS)-0833, 2021). A site's number counts its element's sites in the structure's order.", "Spin–orbit coupling is left out, which can move the gradients at and beside W and Te. In our tests it moved some heavy elements' by next to nothing, and Bi's in Bi₂Se₃ by over half.", "We haven't compared a gradient at W with measurement, so the known error doesn't cover it.", "The gradients are those of the magnetic state, whose order, uneven filling of the orbitals or slight distortion can give a site a gradient or an asymmetry that the structure's symmetry forbids. Where it makes a site's atoms differ, the largest is given. An NQR line leaves out the hyperfine field of that order, which would split it.", "The remaining notes are on the crystal's structure and ground state.", "r²SCAN+rVV10 can give a metal moments that are too large, or that the real one lacks, and can choose the wrong order."], "caution": "The crystal's structure or ground state is in some doubt; see the notes after the results.", "structure": {"cell": {"a": 3.541, "c": 62.247}, "sites": [["Nb", "3a", 0, 0, 0], ["Nb", "3a", 0, 0, 0.2177], ["W", "3a", 0, 0, 0.4427], ["Te", "3a", 0, 0, 0.3031], ["Te", "3a", 0, 0, 0.3637], ["Te", "3a", 0, 0, 0.854], ["Te", "3a", 0, 0, 0.9146], ["Se", "3a", 0, 0, 0.0838], ["Se", "3a", 0, 0, 0.1348]], "relaxed_in": "r²SCAN+rVV10", "starting_structure": "a calculated one from the Alexandria database"}, "values": {"sites": {"Nb1": {"Vzz_1e21_V_per_m2": -7.23, "asymmetry": 0.01, "Vzz_axis": "along c", "isotope": "93Nb", "quadrupole_coupling_size_MHz": 56.0, "highest_NQR_line_MHz": 9.33}, "Nb2": {"Vzz_1e21_V_per_m2": -7.05, "asymmetry": 0.01, "Vzz_axis": "along c", "isotope": "93Nb", "quadrupole_coupling_size_MHz": 54.5, "highest_NQR_line_MHz": 9.09}, "W": {"Vzz_1e21_V_per_m2": -21.5, "asymmetry": 0.01}, "Te1": {"Vzz_1e21_V_per_m2": -12.3, "asymmetry": 0.01}, "Te2": {"Vzz_1e21_V_per_m2": -13.8, "asymmetry": 0.0}, "Te3": {"Vzz_1e21_V_per_m2": -13.1, "asymmetry": 0.01}, "Te4": {"Vzz_1e21_V_per_m2": -12.3, "asymmetry": 0.01}, "Se1": {"Vzz_1e21_V_per_m2": -11.6, "asymmetry": 0.0}, "Se2": {"Vzz_1e21_V_per_m2": -11.6, "asymmetry": 0.0}}}, "ground_state": {"method": "r²SCAN+rVV10", "program": "dft", "energy_above_hull_meV_per_atom": 80, "magnetic_order": "ferrimagnetic", "kind_of_order_is_decided_in_this_method": false}, "notes_on_the_results": {"notes": ["By Löwdin's projections, Nb1's d orbitals hold 4.36 electrons, and dxy + dx²−y² − (dxz + dyz)/2 − dz² is −0.09, with z along the axis of Vzz; Nb2's d orbitals hold 4.36 electrons, and dxy + dx²−y² − (dxz + dyz)/2 − dz² is −0.09, with z along the axis of Vzz. These counts move charge from anions to cations, so they compare only between sites with like neighbours, and to about 0.03 electron. A positive imbalance makes Vzz more positive, but uneven p orbitals, which aren't counted, often outweigh it.", "At W, Te1, Te2, Te3, Te4, Se1 and Se2, a coarser mesh of k-points may change the gradient by up to a quarter, or by 0.04 × 10²¹ V/m² where it is small.", "The remaining notes are on the crystal's structure and ground state.", "The crystal's relaxation began in space group P3m1 with 9 atoms in the primitive cell, and didn't keep that symmetry.", "The magnetic order is undecided, since the lowest states are too close to rank with confidence. Its opposed Nb moments are equal, as in an antiferromagnet, and it counts as ferrimagnetic only because no symmetry relates their sites."]}, "run_times": {"this_property": ["r²SCAN+rVV10 single point with electric field gradients, 2 runs (36 atoms, spin-polarised): 9.0 min (75 k-points) and 16 min (160 k-points) on 16 vCPUs (AMD EPYC).", "r²SCAN+rVV10 single point (36 atoms, 160 k-points, spin-polarised): 21 min on 16 vCPUs (AMD EPYC).", "Together these used 12 vCPU-hours."]}}